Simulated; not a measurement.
{"formula": "ZrV2", "space_group": "Fd-3m", "property": "a calculation that gave no result", "of": {"calculation": "magnetocrystalline anisotropy", "settings": {"functional": "r2SCAN", "self-consistent": false}}, "method": {"name": "magnetocrystalline anisotropy, for the crystal as relaxed in r²SCAN", "program": "dft"}, "notes": ["The remaining notes are on the crystal's structure and ground state.", "A real form can lie above another if it is made at high pressure or temperature. DFT can also misrank two forms, as r²SCAN puts rutile above anatase, and hcp Co above bcc.", "r²SCAN can give a metal moments that are too large, or that the real one lacks, and can choose the wrong order."], "caution": "The crystal's structure or ground state is in some doubt; see the notes after the results.", "structure": {"origin_choice": 2, "cell": {"a": 7.42}, "sites": [["Zr", "8a", 0.125, 0.125, 0.125], ["V", "16d", 0.5, 0.5, 0.5]], "relaxed_in": "r²SCAN", "starting_structure": "a measured one from the Crystallography Open Database"}, "ground_state": {"method": "r²SCAN", "program": "dft", "energy_above_hull_meV_per_atom": 63, "magnetic_order": "antiferromagnetic", "kind_of_order_is_decided_in_this_method": false}, "notes_on_the_results": {"notes": ["The anisotropy is not settled, since the spins' response to spin–orbit coupling comes out unstable. An unstable response may be the method's fault, or the calculated collinear order may be no minimum.", "The remaining notes are on the crystal's structure and ground state.", "Another structure of this formula, one from the Materials Project in space group P6_3/mmc, lies 15 meV per atom below the crystal.", "The magnetic order is undecided, since the lowest states are too close to rank with confidence.", "In its magnetic order, a distortion strains the crystal by up to 0.3%, which is averaged out in the structure that is given."]}, "run_times": {"this_calculation": ["r²SCAN single point with force-theorem magnetic anisotropy, stopped by an error, 3 runs (6 atoms, 7×7×7 k-mesh, spin-polarised): 15 to 37 s each on 16 vCPUs (AMD EPYC), summing to 70 s."]}}